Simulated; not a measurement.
{"formula": "Hg2CdMnO6", "space_group": "P-1", "property": "relaxed structure and formation energy", "method": {"name": "r²SCAN+U (U = 1.7 eV on Mn)", "program": "dft", "known_error": "On oxides and halides with a U in our tests, it missed measured formation enthalpies by 0.03 eV per atom and volumes by 1% on average. Its competing phases and elements may have used any of our builds. Put on one zero, their energies agreed within 0.13 meV per atom in nine of ten, but about one magnetic run in fifty ended in another state."}, "notes": ["The values with spin–orbit coupling rest on a further run, with no atom moved and the spins started along c. All the others leave it out.", "The hull is built from a list of measured and predicted phases of these elements, in the same method. Most of those were relaxed by a learned potential and then loosely by DFT, which in a few left the potential's cell as it was.", "The energies of the metals with a U, and of O₂, F₂ and Cl₂, each have a shift that is fitted to measured formation enthalpies.", "A label such as Hg1 counts that element's sites, in the structure's order.", "Our list of phases has no other structure of this formula, so none was compared.", "Its gap is called direct or indirect in the zone of the magnetic cell, which is twice as large as the crystal's primitive cell and folds its bands.", "In our tests on oxides, the gap in r²SCAN with a U missed measured ones by 0.5 eV on average, and was about as often too wide as too narrow.", "r²SCAN+U can choose the wrong magnetic order, or give one to a crystal that really has none."], "caution": "Some of these results are doubtful; see the notes after them.", "values": {"formation_energy_eV_per_atom": -0.926, "energy_above_hull_meV_per_atom": 120, "band_gap_eV": 0.42, "gap_is_direct": true, "least_direct_gap_eV": 0.42, "density_g_per_cm3": 7.26, "volume_Å3_per_atom": 15.19, "magnetic_order": "antiferromagnetic", "kind_of_order_is_decided_in_this_method": true, "net_moment_μB_per_formula_unit": 0.0, "formation_energy_with_spin_orbit_eV_per_atom": -0.927, "band_gap_with_spin_orbit_eV": 0.42, "dimensions_of_bonding": 3, "is_polar": false, "nearest_neighbours_Å": {"Mn–O": 1.62, "Hg–O": 2.0, "Cd–O": 2.25}, "neighbours": {"Hg1": "4 O (2 at 2.00 to 2.03 and 2 at 2.72 to 2.78 Å, the nearest two 174° apart) [HgO₄, with angles of 86 to 174°; 1 more O at 3.02 Å]", "Hg2": "6 O (2 at 2.02 to 2.06 and 4 at 2.58 to 2.83 Å, the nearest two 175° apart) [1 more O at 3.35 Å]", "Cd": "6 O at 2.25 to 2.42 Å [CdO₆ octahedron, angles 79 to 99°]", "Mn": "4 O (1 at 1.62, 2 at 1.65 and 1 at 1.66 Å) [MnO₄ tetrahedron]", "O1 and O3": "1 Mn at 1.65 Å, 1 Cd at 2.27 to 2.28 Å (Mn–O–Cd 126 to 131°) and 1 Hg at 2.78 to 2.83 Å", "O2": "2 Hg at 2.00 and 2.02 Å (116° apart) and 1 Cd at 2.25 Å", "O4": "1 Mn at 1.62 Å and 2 Hg at 2.58 and 2.72 Å", "O5": "1 Mn at 1.66 Å, 1 Cd at 2.26 Å (Mn–O–Cd 127°) and 2 Hg at 2.68 and 2.82 Å", "O6": "2 Hg at 2.03 and 2.06 Å (117° apart) and 2 Cd at 2.30 and 2.42 Å"}, "shortest_distances_of_other_pairs_Å": {"Hg–Hg": 3.42, "Cd–Mn": 3.5, "Hg–Cd": 3.53, "Hg–Mn": 3.61, "Cd–Cd": 3.65}, "lowest_mixture_of_other_formulas": [{"formula": "Cd2Mn3O8", "space_group": "C2/m", "share_of_atoms": 0.433, "formation_energy_eV_per_atom": -1.761, "structure_is_from": "the Materials Project"}, {"formula": "HgO", "space_group": "Pnma", "share_of_atoms": 0.333, "formation_energy_eV_per_atom": -0.477, "structure_is_from": "the Materials Project"}, {"formula": "HgCdO2", "space_group": "C2/m", "share_of_atoms": 0.133, "formation_energy_eV_per_atom": -0.927, "structure_is_from": "the Materials Project"}, {"formula": "O2", "share_of_atoms": 0.1}], "energy_above_that_mixture_meV_per_atom": 120}, "structure": {"cell": {"a": 6.904, "b": 7.137, "c": 7.436, "alpha": 75.27, "beta": 67.86, "gamma": 64.21}, "sites": [["Hg", "2i", 0.158, 0.3512, 0.2905], ["Hg", "2i", 0.3394, 0.646, 0.707], ["Cd", "2i", 0.3323, 0.1406, 0.716], ["Mn", "2i", 0.2031, 0.8622, 0.1904], ["O", "2i", 0.0621, 0.0761, 0.669], ["O", "2i", 0.1444, 0.4837, 0.7525], ["O", "2i", 0.2314, 0.0728, 0.0477], ["O", "2i", 0.2764, 0.6737, 0.0656], ["O", "2i", 0.3696, 0.7768, 0.3302], ["O", "2i", 0.4486, 0.1964, 0.3633]], "relaxed_in": "r²SCAN+U (U = 1.7 eV on Mn)", "before_relaxation": {"source": "a calculated one from the Open Quantum Materials Database", "space_group": "P-1", "cell": {"a": 6.982, "b": 7.225, "c": 7.306, "alpha": 73.56, "beta": 66.49, "gamma": 62.78}, "sites": [["Hg", "2i", 0.1597, 0.3564, 0.2735], ["Hg", "2i", 0.3367, 0.6394, 0.7226], ["Cd", "2i", 0.3321, 0.136, 0.7165], ["Mn", "2i", 0.1994, 0.8601, 0.2079], ["O", "2i", 0.0658, 0.0987, 0.6413], ["O", "2i", 0.1458, 0.472, 0.7768], ["O", "2i", 0.2058, 0.0833, 0.0609], ["O", "2i", 0.2991, 0.6684, 0.0734], ["O", "2i", 0.3655, 0.7823, 0.3508], ["O", "2i", 0.4518, 0.2006, 0.356]]}}, "notes_on_the_results": {"notes": ["DFT reaches this structure both by itself and after a learned potential has taken the relaxation's first steps. No distortion of lower symmetry was looked for, except any that an order of spins or orbitals brings, so the crystal may be unstable against one.", "Through its 4 O, Hg1 shares corners with 3 Hg (Hg–O–Hg 108 to 117°), 4 Cd and 2 Mn. Through its 6 O, Hg2 shares edges with 1 Hg and 3 Cd, and corners with 3 Hg (Hg–O–Hg 108 to 117°) and 4 Mn. Through its 6 O, Cd shares edges with 3 Hg and 1 Cd, and corners with 4 Hg and 3 Mn. Through its 4 O, Mn shares corners with 6 Hg and 3 Cd.", "The formation energy is relative to solid Hg, hcp Cd, Mn's fitted energy and O₂'s fitted energy.", "Occupations of the d shells' natural orbitals, out of 1 for each spin, with U = 1.7 eV on Mn: Mn, majority 0.98, 0.57, 0.52, 0.51, 0.48 and minority 0.45 × 2, 0.44, 0.41, 0.33.", "The electrons with a U may settle in several states, and this is the lowest that a search found in this cell.", "Spin–orbit coupling changes the gap by at most a third, and on average narrows the direct gaps by under a third of the least one, so the bands are taken not to be inverted by it. Its band edges weren't searched for again with spin–orbit coupling, so its gap with that may be too wide."]}, "run_times": {"relaxation_and_ground_state": ["The learned potential PET-OMat, first guess at the structure, which DFT may not use (20 atoms): 11 s on 4 vCPUs (AMD EPYC).", "r²SCAN+U single point, 36 runs (spin-polarised): from 15 s (20 atoms, 36 k-points) to 87 s (40 atoms, 72 k-points) on 16 vCPUs (Intel Xeon), summing to 20 min.", "r²SCAN+U single point (20 atoms, 48 k-points, light settings): 25 s on 4 vCPUs (Intel Xeon).", "r²SCAN+U search for the lowest filling of the orbitals, 2 runs (20 atoms, 12 k-points, spin-polarised, light settings): 13 to 15 min each on 4 vCPUs (Intel Xeon).", "r²SCAN+U search for the lowest filling of the orbitals (40 atoms, 6 k-points, spin-polarised, light settings): 21 s on 16 vCPUs (Intel Xeon).", "r²SCAN+U relaxation, 2 runs (20 atoms, spin-polarised, 7 steps): 32 s (36 k-points) and 76 s (80 k-points) on 16 vCPUs (Intel Xeon).", "r²SCAN+U single point with band energies, 3 runs (40 atoms, spin-polarised): from 53 s (24 k-points, bands at 11 k-points) to 3.5 min (72 k-points, bands at 142 k-points) on 16 vCPUs (Intel Xeon), summing to 5.7 min.", "r²SCAN+U+SOC single point with band energies (40 atoms, 24 k-points, bands at 11 k-points): 2.7 min on 16 vCPUs (Intel Xeon).", "Together these used 9.9 vCPU-hours."]}}